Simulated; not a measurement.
{"material": "amorphous Ti₀.₆Nb₀.₄O₂.₂ on 4H-SiC", "family": "amorphous insulators on GaN and silicon carbide", "design": {"channel": "4H-SiC", "host": "Ti", "guest": "Nb", "share": 0.4, "nitrogen": 0}, "what": "one periodic stack of amorphous Ti₀.₆Nb₀.₄O₂.₂ and 4H-SiC(0001), with two interfaces", "formula": "Nb12Ti18C120H24O78Si120", "method": "Quenched from the melt with the learned potential PET-MAD, and partly relaxed in r²SCAN with the channel's inner planes held. The barriers use this stack's line-up, HSE06 edges for the channel, and dielectric-dependent PBE0 edges for the vibrating glass. The channel is two mirrored halves, whose backs are capped with hydrogen and face each other across a gap.", "check_against_measurements": {"summary": "Barriers for holes were compared with 18 photoemission values from three groups, mostly of simple oxides on GaN. A change of insulator within one group's values was 0.63 eV off, against 1.03 eV for predicting no change, but among the metal oxides alone it was hardly better than predicting no change. Barriers for electrons failed the same check (1.6 eV off, no better than no change), and oxynitrides, the interface's own dipole and the other properties are unchecked.", "properties": {"barrier for holes": {"bar": "missed, with an error in a change of 0.63 eV, where 0.5 was allowed and predicting no change gives 1.03", "least_change_taken_as_resolved": "0.65 eV"}}, "failed": {"barrier for electrons": "an error in a change of 1.63 eV, against a bar of 0.50 and 1.60 for predicting no change"}}, "known_limit": "Against 12 measured cases on GaN and SiC, ten of this method's conduction edges were within about 0.8 eV, as often high as low. MgO's was about 3 eV too low, and that of an oxide of Al and Ti 1.5 eV too high. So a change in the barrier for electrons between insulators was no better than predicting none.", "caveats": ["By our own rule, a cell is partly crystallised if its cations' strongest Bragg peak is over half a perfect crystal's. Glassy ones have 0.15 to 0.4 of it, and some lie between.", "The hybrid's gaps of these glasses can miss those of real films by about 2 eV either way. Silica's is 9.9 eV against a measured 8.9 (Afanas'ev and Stesmans, 2000), and MgO's barriers on GaN are 2.3 eV for holes and 0.1 for electrons, against a measured 1.2 and 2.8 (Supardan and colleagues, 2019)."], "quench_ps": 13.8, "partly_crystallised": false, "strongest_bragg_peak_of_the_cations": 0.311, "barriers_ev": {"electrons": -0.448, "holes": 2.308}, "r2scan_gap_at_one_k_point_ev": 1.769, "largest_force_left_ev_angstrom": 0.093, "structure_from_learned_potential": {"lattice_angstrom": [[9.228, 5.328, 0.0], [-9.228, 5.328, 0.0], [0.0, 0.0, 45.369]], "sites_fractional": [["Si", 0.9972, 0.5014, 0.602], ["Si", 0.1653, 0.833, 0.6033], ["Si", 0.9985, 0.0059, 0.6046], ["Si", 0.1719, 0.3392, 0.6053], ["Si", 0.3283, 0.6679, 0.6044], ["Si", 0.3326, 0.1705, 0.6033], ["Si", 0.499, 0.5061, 0.6044], ["Si", 0.6683, 0.8371, 0.6037], ["Si", 0.4979, 0.0044, 0.605], ["Si", 0.6618, 0.3341, 0.6052], ["Si", 0.8304, 0.669, 0.6035], ["Si", 0.8305, 0.1654, 0.6045], ["C", 0.165, 0.6678, 0.5888], ["C", 0.3314, 0.0016, 0.5902], ["C", 0.1661, 0.1704, 0.5907], ["C", 0.3334, 0.5048, 0.5901], ["C", 0.4981, 0.8361, 0.5919], ["C", 0.4989, 0.3384, 0.5903], ["C", 0.665, 0.6693, 0.5896], ["C", 0.8326, 0.0023, 0.5894], ["C", 0.6655, 0.1689, 0.5907], ["C", 0.8291, 0.5005, 0.5904], ["C", 0.9994, 0.8372, 0.5911], ["C", 0.0002, 0.3334, 0.5913], ["Si", 0.1668, 0.6669, 0.548], ["Si", 0.3332, 0.0002, 0.5487], ["Si", 0.1664, 0.1675, 0.5489], ["Si", 0.3333, 0.5007, 0.5487], ["Si", 0.4995, 0.8339, 0.5492], ["Si", 0.5, 0.3346, 0.5488], ["Si", 0.6661, 0.6668, 0.5484], ["Si", 0.8332, 0.0003, 0.5484], ["Si", 0.6663, 0.1669, 0.549], ["Si", 0.8319, 0.4997, 0.5487], ["Si", 0.9999, 0.8343, 0.5489], ["Si", 0.0002, 0.3328, 0.549], ["C", 0.1667, 0.5, 0.5348], ["C", 0.3333, 0.8333, 0.5348], ["C", 0.1667, 1.0, 0.5348], ["C", 0.3333, 0.3333, 0.5348], ["C", 0.5, 0.6667, 0.5348], ["C", 0.5, 0.1667, 0.5348], ["C", 0.6667, 0.5, 0.5348], ["C", 0.8333, 0.8333, 0.5348], ["C", 0.6667, 1.0, 0.5348], ["C", 0.8333, 0.3333, 0.5348], ["C", 0.0, 0.6667, 0.5348], ["C", 0.0, 0.1667, 0.5348], ["Si", 0.1667, 0.5, 0.493], ["Si", 0.3333, 0.8333, 0.493], ["Si", 0.1667, 1.0, 0.493], ["Si", 0.3333, 0.3333, 0.493], ["Si", 0.5, 0.6667, 0.493], ["Si", 0.5, 0.1667, 0.493], ["Si", 0.6667, 0.5, 0.493], ["Si", 0.8333, 0.8333, 0.493], ["Si", 0.6667, 1.0, 0.493], ["Si", 0.8333, 0.3333, 0.493], ["Si", 0.0, 0.6667, 0.493], ["Si", 0.0, 0.1667, 0.493], ["C", 0.1667, 0.6667, 0.4791], ["C", 0.3333, 0.0, 0.4791], ["C", 0.1667, 0.1667, 0.4791], ["C", 0.3333, 0.5, 0.4791], ["C", 0.5, 0.8333, 0.4791], ["C", 0.5, 0.3333, 0.4791], ["C", 0.6667, 0.6667, 0.4791], ["C", 0.8333, 0.0, 0.4791], ["C", 0.6667, 0.1667, 0.4791], ["C", 0.8333, 0.5, 0.4791], ["C", 0.0, 0.8333, 0.4791], ["C", 0.0, 0.3333, 0.4791], ["Si", 0.1667, 0.6667, 0.4375], ["Si", 0.3333, 0.0, 0.4375], ["Si", 0.1667, 0.1667, 0.4375], ["Si", 0.3333, 0.5, 0.4375], ["Si", 0.5, 0.8333, 0.4375], ["Si", 0.5, 0.3333, 0.4375], ["Si", 0.6667, 0.6667, 0.4375], ["Si", 0.8333, 0.0, 0.4375], ["Si", 0.6667, 0.1667, 0.4375], ["Si", 0.8333, 0.5, 0.4375], ["Si", 0.0, 0.8333, 0.4375], ["Si", 0.0, 0.3333, 0.4375], ["C", 1.0, 0.5, 0.4238], ["C", 0.1667, 0.8333, 0.4238], ["C", 0.0, 0.0, 0.4238], ["C", 0.1667, 0.3333, 0.4238], ["C", 0.3333, 0.6667, 0.4238], ["C", 0.3333, 0.1667, 0.4238], ["C", 0.5, 0.5, 0.4238], ["C", 0.6667, 0.8333, 0.4238], ["C", 0.5, 1.0, 0.4238], ["C", 0.6667, 0.3333, 0.4238], ["C", 0.8333, 0.6667, 0.4238], ["C", 0.8333, 0.1667, 0.4238], ["Si", 1.0, 0.5, 0.382], ["Si", 0.1667, 0.8333, 0.382], ["Si", 0.0, 0.0, 0.382], ["Si", 0.1667, 0.3333, 0.382], ["Si", 0.3333, 0.6667, 0.382], ["Si", 0.3333, 0.1667, 0.382], ["Si", 0.5, 0.5, 0.382], ["Si", 0.6667, 0.8333, 0.382], ["Si", 0.5, 1.0, 0.382], ["Si", 0.6667, 0.3333, 0.382], ["Si", 0.8333, 0.6667, 0.382], ["Si", 0.8333, 0.1667, 0.382], ["C", 0.1667, 0.6667, 0.3681], ["C", 0.3333, 0.0, 0.3681], ["C", 0.1667, 0.1667, 0.3681], ["C", 0.3333, 0.5, 0.3681], ["C", 0.5, 0.8333, 0.3681], ["C", 0.5, 0.3333, 0.3681], ["C", 0.6667, 0.6667, 0.3681], ["C", 0.8333, 0.0, 0.3681], ["C", 0.6667, 0.1667, 0.3681], ["C", 0.8333, 0.5, 0.3681], ["C", 0.0, 0.8333, 0.3681], ["C", 0.0, 0.3333, 0.3681], ["H", 0.1667, 0.6667, 0.3446], ["H", 0.3333, 0.0, 0.3446], ["H", 0.1667, 0.1667, 0.3446], ["H", 0.3333, 0.5, 0.3446], ["H", 0.5, 0.8333, 0.3446], ["H", 0.5, 0.3333, 0.3446], ["H", 0.6667, 0.6667, 0.3446], ["H", 0.8333, 0.0, 0.3446], ["H", 0.6667, 0.1667, 0.3446], ["H", 0.8333, 0.5, 0.3446], ["H", 0.0, 0.8333, 0.3446], ["H", 0.0, 0.3333, 0.3446], ["Si", 0.0057, 0.5045, 0.9988], ["Si", 0.1676, 0.8407, 0.9995], ["Si", 0.0004, 0.0031, 0.0001], ["Si", 0.1687, 0.3397, 0.9995], ["Si", 0.3358, 0.6718, 0.0001], ["Si", 0.3366, 0.1695, 0.0002], ["Si", 0.5023, 0.5027, 0.0004], ["Si", 0.67, 0.8391, 0.9993], ["Si", 0.5029, 0.0049, 0.9997], ["Si", 0.6684, 0.3337, 0.0003], ["Si", 0.8319, 0.6653, 0.9991], ["Si", 0.8371, 0.1693, 0.0005], ["C", 0.1685, 0.6729, 0.0134], ["C", 0.3358, 0.0032, 0.0141], ["C", 0.1685, 0.17, 0.013], ["C", 0.3365, 0.5039, 0.0138], ["C", 0.503, 0.8379, 0.0132], ["C", 0.5021, 0.3354, 0.0141], ["C", 0.6683, 0.6704, 0.0133], ["C", 0.836, 0.0027, 0.0145], ["C", 0.6698, 0.1693, 0.0139], ["C", 0.836, 0.501, 0.013], ["C", 0.9975, 0.8342, 0.0131], ["C", 0.002, 0.3371, 0.0139], ["Si", 0.1668, 0.6678, 0.0551], ["Si", 0.3338, 0.0003, 0.0555], ["Si", 0.1668, 0.1673, 0.0551], ["Si", 0.3338, 0.5006, 0.0553], ["Si", 0.5005, 0.8341, 0.0551], ["Si", 0.5002, 0.3335, 0.0556], ["Si", 0.6671, 0.6676, 0.0552], ["Si", 0.8339, 0.0002, 0.0556], ["Si", 0.6672, 0.1672, 0.0555], ["Si", 0.8341, 0.5001, 0.0551], ["Si", 0.9991, 0.8332, 0.0551], ["Si", 0.0004, 0.3342, 0.0553], ["C", 0.1667, 0.5, 0.0693], ["C", 0.3333, 0.8333, 0.0693], ["C", 0.1667, 1.0, 0.0693], ["C", 0.3333, 0.3333, 0.0693], ["C", 0.5, 0.6667, 0.0693], ["C", 0.5, 0.1667, 0.0693], ["C", 0.6667, 0.5, 0.0693], ["C", 0.8333, 0.8333, 0.0693], ["C", 0.6667, 1.0, 0.0693], ["C", 0.8333, 0.3333, 0.0693], ["C", 0.0, 0.6667, 0.0693], ["C", 0.0, 0.1667, 0.0693], ["Si", 0.1667, 0.5, 0.111], ["Si", 0.3333, 0.8333, 0.111], ["Si", 0.1667, 1.0, 0.111], ["Si", 0.3333, 0.3333, 0.111], ["Si", 0.5, 0.6667, 0.111], ["Si", 0.5, 0.1667, 0.111], ["Si", 0.6667, 0.5, 0.111], ["Si", 0.8333, 0.8333, 0.111], ["Si", 0.6667, 1.0, 0.111], ["Si", 0.8333, 0.3333, 0.111], ["Si", 0.0, 0.6667, 0.111], ["Si", 0.0, 0.1667, 0.111], ["C", 0.1667, 0.6667, 0.1249], ["C", 0.3333, 0.0, 0.1249], ["C", 0.1667, 0.1667, 0.1249], ["C", 0.3333, 0.5, 0.1249], ["C", 0.5, 0.8333, 0.1249], ["C", 0.5, 0.3333, 0.1249], ["C", 0.6667, 0.6667, 0.1249], ["C", 0.8333, 0.0, 0.1249], ["C", 0.6667, 0.1667, 0.1249], ["C", 0.8333, 0.5, 0.1249], ["C", 0.0, 0.8333, 0.1249], ["C", 0.0, 0.3333, 0.1249], ["Si", 0.1667, 0.6667, 0.1665], ["Si", 0.3333, 0.0, 0.1665], ["Si", 0.1667, 0.1667, 0.1665], ["Si", 0.3333, 0.5, 0.1665], ["Si", 0.5, 0.8333, 0.1665], ["Si", 0.5, 0.3333, 0.1665], ["Si", 0.6667, 0.6667, 0.1665], ["Si", 0.8333, 0.0, 0.1665], ["Si", 0.6667, 0.1667, 0.1665], ["Si", 0.8333, 0.5, 0.1665], ["Si", 0.0, 0.8333, 0.1665], ["Si", 0.0, 0.3333, 0.1665], ["C", 1.0, 0.5, 0.1803], ["C", 0.1667, 0.8333, 0.1803], ["C", 0.0, 0.0, 0.1803], ["C", 0.1667, 0.3333, 0.1803], ["C", 0.3333, 0.6667, 0.1803], ["C", 0.3333, 0.1667, 0.1803], ["C", 0.5, 0.5, 0.1803], ["C", 0.6667, 0.8333, 0.1803], ["C", 0.5, 1.0, 0.1803], ["C", 0.6667, 0.3333, 0.1803], ["C", 0.8333, 0.6667, 0.1803], ["C", 0.8333, 0.1667, 0.1803], ["Si", 1.0, 0.5, 0.222], ["Si", 0.1667, 0.8333, 0.222], ["Si", 0.0, 0.0, 0.222], ["Si", 0.1667, 0.3333, 0.222], ["Si", 0.3333, 0.6667, 0.222], ["Si", 0.3333, 0.1667, 0.222], ["Si", 0.5, 0.5, 0.222], ["Si", 0.6667, 0.8333, 0.222], ["Si", 0.5, 1.0, 0.222], ["Si", 0.6667, 0.3333, 0.222], ["Si", 0.8333, 0.6667, 0.222], ["Si", 0.8333, 0.1667, 0.222], ["C", 0.1667, 0.6667, 0.2359], ["C", 0.3333, 0.0, 0.2359], ["C", 0.1667, 0.1667, 0.2359], ["C", 0.3333, 0.5, 0.2359], ["C", 0.5, 0.8333, 0.2359], ["C", 0.5, 0.3333, 0.2359], ["C", 0.6667, 0.6667, 0.2359], ["C", 0.8333, 0.0, 0.2359], ["C", 0.6667, 0.1667, 0.2359], ["C", 0.8333, 0.5, 0.2359], ["C", 0.0, 0.8333, 0.2359], ["C", 0.0, 0.3333, 0.2359], ["H", 0.1667, 0.6667, 0.2595], ["H", 0.3333, 0.0, 0.2595], ["H", 0.1667, 0.1667, 0.2595], ["H", 0.3333, 0.5, 0.2595], ["H", 0.5, 0.8333, 0.2595], ["H", 0.5, 0.3333, 0.2595], ["H", 0.6667, 0.6667, 0.2595], ["H", 0.8333, 0.0, 0.2595], ["H", 0.6667, 0.1667, 0.2595], ["H", 0.8333, 0.5, 0.2595], ["H", 0.0, 0.8333, 0.2595], ["H", 0.0, 0.3333, 0.2595], ["O", 0.3488, 0.5016, 0.9201], ["O", 0.6991, 0.3451, 0.7897], ["Ti", 0.8759, 0.0492, 0.667], ["O", 0.3258, 0.0101, 0.9188], ["Ti", 0.0164, 0.3776, 0.7069], ["O", 0.8574, 0.8313, 0.8577], ["O", 0.6579, 0.3308, 0.9634], ["O", 0.711, 0.0138, 0.6993], ["O", 0.3835, 0.6365, 0.7396], ["O", 0.2099, 0.6424, 0.8443], ["O", 0.214, 0.6754, 0.9089], ["Ti", 0.2778, 0.9296, 0.7179], ["O", 0.6839, 0.538, 0.6903], ["O", 0.3363, 0.1642, 0.9638], ["Ti", 0.8356, 0.009, 0.9422], ["O", 0.8332, 0.3025, 0.7267], ["O", 0.8166, 0.6714, 0.6393], ["O", 0.4645, 0.9524, 0.8166], ["O", 0.499, 0.5269, 0.6409], ["Ti", 0.1142, 0.5028, 0.7819], ["O", 0.0021, 0.0118, 0.9626], ["O", 0.2294, 0.2208, 0.7548], ["Nb", 0.6922, 0.6266, 0.76], ["O", 0.8017, 0.5474, 0.7414], ["O", 0.1109, 0.4286, 0.7431], ["O", 0.3436, 0.175, 0.6392], ["Nb", 0.6578, 0.1179, 0.7214], ["O", 0.0653, 0.8814, 0.9102], ["O", 0.9618, 0.3254, 0.8024], ["Nb", 0.2657, 0.8063, 0.8189], ["O", 0.9471, 0.5047, 0.6905], ["Nb", 0.8325, 0.4222, 0.8233], ["Ti", 0.8069, 0.9748, 0.8759], ["Nb", 0.5686, 0.3844, 0.8748], ["O", 0.0272, 0.6857, 0.8768], ["O", 0.5346, 0.3192, 0.9162], ["Ti", 0.5216, 0.7754, 0.7212], ["O", 0.4957, 0.4715, 0.7607], ["Ti", 0.1871, 0.5197, 0.9423], ["O", 0.4571, 0.9287, 0.7233], ["Ti", 0.1795, 0.0263, 0.9403], ["O", 0.6539, 0.0834, 0.7635], ["Ti", 0.4783, 0.1628, 0.6614], ["O", 0.1714, 0.3823, 0.8554], ["O", 0.6889, 0.1837, 0.832], ["Nb", 0.3059, 0.4107, 0.7468], ["O", 0.4962, 0.2053, 0.8592], ["O", 0.8312, 0.8615, 0.6858], ["O", 0.6094, 0.2429, 0.6991], ["O", 0.9977, 0.5106, 0.6377], ["Ti", 0.092, 0.5345, 0.8748], ["Nb", 0.6964, 0.6972, 0.6678], ["O", 0.4897, 0.02, 0.6413], ["O", 0.9845, 0.5676, 0.8034], ["Ti", 0.6558, 0.4881, 0.9433], ["O", 0.9886, 0.2131, 0.6906], ["O", 0.2331, 0.4373, 0.7911], ["O", 0.8465, 0.0966, 0.9072], ["O", 0.5113, 0.0252, 0.9639], ["O", 0.6862, 0.8589, 0.9635], ["O", 0.8251, 0.1476, 0.6404], ["Ti", 0.334, 0.4895, 0.6685], ["O", 0.029, 0.5113, 0.963], ["O", 0.7213, 0.4848, 0.8456], ["O", 0.8111, 0.8547, 0.9111], ["O", 0.4146, 0.1445, 0.7843], ["O", 0.9206, 0.4072, 0.8592], ["Ti", 0.2195, 0.0651, 0.7813], ["O", 0.3054, 0.656, 0.6409], ["O", 0.171, 0.3618, 0.9641], ["O", 0.6738, 0.7766, 0.7408], ["O", 0.1324, 0.1417, 0.807], ["Nb", 0.1331, 0.6504, 0.6644], ["O", 0.2456, 0.7043, 0.7842], ["O", 0.5884, 0.1028, 0.9017], ["O", 0.3247, 0.4001, 0.704], ["Nb", 0.0667, 0.254, 0.8246], ["O", 0.6852, 0.8417, 0.6395], ["Nb", 0.242, 0.3551, 0.8959], ["O", 0.1634, 0.8093, 0.6392], ["O", 0.7553, 0.683, 0.7948], ["O", 0.4175, 0.4146, 0.8695], ["O", 0.1612, 0.8726, 0.9645], ["O", 0.8118, 0.6365, 0.963], ["Ti", 0.2103, 0.8313, 0.8965], ["O", 0.7242, 0.5626, 0.9025], ["O", 0.3363, 0.9099, 0.8651], ["O", 0.1878, 0.1779, 0.9129], ["Ti", 0.7704, 0.4476, 0.7076], ["O", 0.177, 0.9115, 0.8098], ["O", 0.3397, 0.0709, 0.6924], ["Ti", 0.542, 0.0451, 0.8626], ["O", 0.0896, 0.4052, 0.9055], ["O", 0.9266, 0.113, 0.8479], ["Nb", 0.5847, 0.1435, 0.7952], ["O", 0.6386, 0.3171, 0.6409], ["O", 0.1811, 0.9501, 0.7491], ["Nb", 0.8841, 0.7486, 0.8897], ["O", 0.8397, 0.1557, 0.9647], ["O", 0.9927, 0.025, 0.6404], ["O", 0.2043, 0.359, 0.6411], ["O", 0.1885, 0.5244, 0.686], ["O", 0.1598, 0.7674, 0.6978], ["O", 0.6304, 0.9346, 0.8646], ["Ti", 0.5114, 0.1383, 0.9335], ["O", 0.5195, 0.4989, 0.9641], ["O", 0.5106, 0.6788, 0.686], ["O", 0.3288, 0.6679, 0.9644]]}, "structure_after_r2scan": {"lattice_angstrom": [[9.228, 5.328, 0.0], [-9.228, 5.328, 0.0], [0.0, 0.0, 45.369]], "sites_fractional": [["Si", 0.9958, 0.497, 0.6017], ["Si", 0.1642, 0.8281, 0.6036], ["Si", 0.9981, 0.0014, 0.6042], ["Si", 0.1705, 0.3347, 0.6047], ["Si", 0.3278, 0.6634, 0.6042], ["Si", 0.3317, 0.1662, 0.6036], ["Si", 0.4984, 0.502, 0.6041], ["Si", 0.6681, 0.8338, 0.6041], ["Si", 0.4974, 0.0004, 0.6047], ["Si", 0.661, 0.3296, 0.6054], ["Si", 0.8293, 0.6648, 0.6034], ["Si", 0.8298, 0.1616, 0.6044], ["C", 0.1642, 0.6638, 0.5889], ["C", 0.3303, 0.9977, 0.5904], ["C", 0.1658, 0.1665, 0.5906], ["C", 0.3328, 0.501, 0.59], ["C", 0.4978, 0.8324, 0.5921], ["C", 0.4981, 0.3345, 0.5905], ["C", 0.6644, 0.6663, 0.5897], ["C", 0.832, 0.9987, 0.5894], ["C", 0.6651, 0.1655, 0.5908], ["C", 0.8281, 0.4968, 0.5904], ["C", 0.9988, 0.8331, 0.5912], ["C", 0.9992, 0.3299, 0.5912], ["Si", 0.1667, 0.6663, 0.548], ["Si", 0.3327, 0.9995, 0.5487], ["Si", 0.1665, 0.1667, 0.5488], ["Si", 0.3332, 0.5002, 0.5485], ["Si", 0.4996, 0.8332, 0.5492], ["Si", 0.4999, 0.3339, 0.5488], ["Si", 0.666, 0.6665, 0.5484], ["Si", 0.833, 0.9996, 0.5484], ["Si", 0.6664, 0.1665, 0.549], ["Si", 0.8315, 0.4989, 0.5486], ["Si", 0.9999, 0.8335, 0.5489], ["Si", 0.0, 0.3322, 0.5489], ["C", 0.1667, 0.5, 0.5348], ["C", 0.3333, 0.8333, 0.5348], ["C", 0.1667, 1.0, 0.5348], ["C", 0.3333, 0.3333, 0.5348], ["C", 0.5, 0.6667, 0.5348], ["C", 0.5, 0.1667, 0.5348], ["C", 0.6667, 0.5, 0.5348], ["C", 0.8333, 0.8333, 0.5348], ["C", 0.6667, 1.0, 0.5348], ["C", 0.8333, 0.3333, 0.5348], ["C", 0.0, 0.6667, 0.5348], ["C", 0.0, 0.1667, 0.5348], ["Si", 0.1667, 0.5, 0.493], ["Si", 0.3333, 0.8333, 0.493], ["Si", 0.1667, 1.0, 0.493], ["Si", 0.3333, 0.3333, 0.493], ["Si", 0.5, 0.6667, 0.493], ["Si", 0.5, 0.1667, 0.493], ["Si", 0.6667, 0.5, 0.493], ["Si", 0.8333, 0.8333, 0.493], ["Si", 0.6667, 1.0, 0.493], ["Si", 0.8333, 0.3333, 0.493], ["Si", 0.0, 0.6667, 0.493], ["Si", 0.0, 0.1667, 0.493], ["C", 0.1667, 0.6667, 0.4791], ["C", 0.3333, 0.0, 0.4791], ["C", 0.1667, 0.1667, 0.4791], ["C", 0.3333, 0.5, 0.4791], ["C", 0.5, 0.8333, 0.4791], ["C", 0.5, 0.3333, 0.4791], ["C", 0.6667, 0.6667, 0.4791], ["C", 0.8333, 0.0, 0.4791], ["C", 0.6667, 0.1667, 0.4791], ["C", 0.8333, 0.5, 0.4791], ["C", 0.0, 0.8333, 0.4791], ["C", 0.0, 0.3333, 0.4791], ["Si", 0.1667, 0.6667, 0.4375], ["Si", 0.3333, 0.0, 0.4375], ["Si", 0.1667, 0.1667, 0.4375], ["Si", 0.3333, 0.5, 0.4375], ["Si", 0.5, 0.8333, 0.4375], ["Si", 0.5, 0.3333, 0.4375], ["Si", 0.6667, 0.6667, 0.4375], ["Si", 0.8333, 0.0, 0.4375], ["Si", 0.6667, 0.1667, 0.4375], ["Si", 0.8333, 0.5, 0.4375], ["Si", 0.0, 0.8333, 0.4375], ["Si", 0.0, 0.3333, 0.4375], ["C", 1.0, 0.5, 0.4238], ["C", 0.1667, 0.8333, 0.4238], ["C", 0.0, 0.0, 0.4238], ["C", 0.1667, 0.3333, 0.4238], ["C", 0.3333, 0.6667, 0.4238], ["C", 0.3333, 0.1667, 0.4238], ["C", 0.5, 0.5, 0.4238], ["C", 0.6667, 0.8333, 0.4238], ["C", 0.5, 1.0, 0.4238], ["C", 0.6667, 0.3333, 0.4238], ["C", 0.8333, 0.6667, 0.4238], ["C", 0.8333, 0.1667, 0.4238], ["Si", 1.0, 0.5, 0.382], ["Si", 0.1667, 0.8333, 0.382], ["Si", 0.0, 0.0, 0.382], ["Si", 0.1667, 0.3333, 0.382], ["Si", 0.3333, 0.6667, 0.382], ["Si", 0.3333, 0.1667, 0.382], ["Si", 0.5, 0.5, 0.382], ["Si", 0.6667, 0.8333, 0.382], ["Si", 0.5, 1.0, 0.382], ["Si", 0.6667, 0.3333, 0.382], ["Si", 0.8333, 0.6667, 0.382], ["Si", 0.8333, 0.1667, 0.382], ["C", 0.1667, 0.6667, 0.3681], ["C", 0.3333, 0.0, 0.3681], ["C", 0.1667, 0.1667, 0.3681], ["C", 0.3333, 0.5, 0.3681], ["C", 0.5, 0.8333, 0.3681], ["C", 0.5, 0.3333, 0.3681], ["C", 0.6667, 0.6667, 0.3681], ["C", 0.8333, 0.0, 0.3681], ["C", 0.6667, 0.1667, 0.3681], ["C", 0.8333, 0.5, 0.3681], ["C", 0.0, 0.8333, 0.3681], ["C", 0.0, 0.3333, 0.3681], ["H", 0.1667, 0.6667, 0.3446], ["H", 0.3333, 0.0, 0.3446], ["H", 0.1667, 0.1667, 0.3446], ["H", 0.3333, 0.5, 0.3446], ["H", 0.5, 0.8333, 0.3446], ["H", 0.5, 0.3333, 0.3446], ["H", 0.6667, 0.6667, 0.3446], ["H", 0.8333, 0.0, 0.3446], ["H", 0.6667, 0.1667, 0.3446], ["H", 0.8333, 0.5, 0.3446], ["H", 0.0, 0.8333, 0.3446], ["H", 0.0, 0.3333, 0.3446], ["Si", 0.0057, 0.5014, 0.9987], ["Si", 0.1669, 0.8377, 0.9999], ["Si", 0.0001, 0.0007, 0.0004], ["Si", 0.1683, 0.3365, 0.9999], ["Si", 0.3354, 0.6686, 0.0003], ["Si", 0.3363, 0.1668, 0.0006], ["Si", 0.5017, 0.5001, 0.0007], ["Si", 0.6694, 0.8364, 0.9996], ["Si", 0.502, 0.0019, 0.0002], ["Si", 0.6679, 0.3311, 0.0007], ["Si", 0.8312, 0.6622, 0.9991], ["Si", 0.8365, 0.1668, 0.0005], ["C", 0.1683, 0.6704, 0.0133], ["C", 0.3351, 0.0007, 0.0143], ["C", 0.1684, 0.1678, 0.0131], ["C", 0.3359, 0.5012, 0.014], ["C", 0.5023, 0.8351, 0.0132], ["C", 0.5018, 0.3333, 0.0141], ["C", 0.668, 0.6681, 0.0133], ["C", 0.8355, 0.0006, 0.0145], ["C", 0.6693, 0.1669, 0.0139], ["C", 0.8362, 0.4988, 0.0129], ["C", 0.9968, 0.8317, 0.0132], ["C", 0.0014, 0.3343, 0.0139], ["Si", 0.1667, 0.6674, 0.0551], ["Si", 0.3336, 0.9998, 0.0556], ["Si", 0.1668, 0.1669, 0.0552], ["Si", 0.3338, 0.5001, 0.0554], ["Si", 0.5003, 0.8335, 0.0552], ["Si", 0.5, 0.333, 0.0556], ["Si", 0.667, 0.6672, 0.0552], ["Si", 0.8338, 0.9999, 0.0557], ["Si", 0.6673, 0.1669, 0.0555], ["Si", 0.8342, 0.4997, 0.055], ["Si", 0.9987, 0.8325, 0.0552], ["Si", 0.0, 0.3336, 0.0553], ["C", 0.1667, 0.5, 0.0693], ["C", 0.3333, 0.8333, 0.0693], ["C", 0.1667, 1.0, 0.0693], ["C", 0.3333, 0.3333, 0.0693], ["C", 0.5, 0.6667, 0.0693], ["C", 0.5, 0.1667, 0.0693], ["C", 0.6667, 0.5, 0.0693], ["C", 0.8333, 0.8333, 0.0693], ["C", 0.6667, 1.0, 0.0693], ["C", 0.8333, 0.3333, 0.0693], ["C", 0.0, 0.6667, 0.0693], ["C", 0.0, 0.1667, 0.0693], ["Si", 0.1667, 0.5, 0.111], ["Si", 0.3333, 0.8333, 0.111], ["Si", 0.1667, 1.0, 0.111], ["Si", 0.3333, 0.3333, 0.111], ["Si", 0.5, 0.6667, 0.111], ["Si", 0.5, 0.1667, 0.111], ["Si", 0.6667, 0.5, 0.111], ["Si", 0.8333, 0.8333, 0.111], ["Si", 0.6667, 1.0, 0.111], ["Si", 0.8333, 0.3333, 0.111], ["Si", 0.0, 0.6667, 0.111], ["Si", 0.0, 0.1667, 0.111], ["C", 0.1667, 0.6667, 0.1249], ["C", 0.3333, 0.0, 0.1249], ["C", 0.1667, 0.1667, 0.1249], ["C", 0.3333, 0.5, 0.1249], ["C", 0.5, 0.8333, 0.1249], ["C", 0.5, 0.3333, 0.1249], ["C", 0.6667, 0.6667, 0.1249], ["C", 0.8333, 0.0, 0.1249], ["C", 0.6667, 0.1667, 0.1249], ["C", 0.8333, 0.5, 0.1249], ["C", 0.0, 0.8333, 0.1249], ["C", 0.0, 0.3333, 0.1249], ["Si", 0.1667, 0.6667, 0.1665], ["Si", 0.3333, 0.0, 0.1665], ["Si", 0.1667, 0.1667, 0.1665], ["Si", 0.3333, 0.5, 0.1665], ["Si", 0.5, 0.8333, 0.1665], ["Si", 0.5, 0.3333, 0.1665], ["Si", 0.6667, 0.6667, 0.1665], ["Si", 0.8333, 0.0, 0.1665], ["Si", 0.6667, 0.1667, 0.1665], ["Si", 0.8333, 0.5, 0.1665], ["Si", 0.0, 0.8333, 0.1665], ["Si", 0.0, 0.3333, 0.1665], ["C", 1.0, 0.5, 0.1803], ["C", 0.1667, 0.8333, 0.1803], ["C", 0.0, 0.0, 0.1803], ["C", 0.1667, 0.3333, 0.1803], ["C", 0.3333, 0.6667, 0.1803], ["C", 0.3333, 0.1667, 0.1803], ["C", 0.5, 0.5, 0.1803], ["C", 0.6667, 0.8333, 0.1803], ["C", 0.5, 1.0, 0.1803], ["C", 0.6667, 0.3333, 0.1803], ["C", 0.8333, 0.6667, 0.1803], ["C", 0.8333, 0.1667, 0.1803], ["Si", 1.0, 0.5, 0.222], ["Si", 0.1667, 0.8333, 0.222], ["Si", 0.0, 0.0, 0.222], ["Si", 0.1667, 0.3333, 0.222], ["Si", 0.3333, 0.6667, 0.222], ["Si", 0.3333, 0.1667, 0.222], ["Si", 0.5, 0.5, 0.222], ["Si", 0.6667, 0.8333, 0.222], ["Si", 0.5, 1.0, 0.222], ["Si", 0.6667, 0.3333, 0.222], ["Si", 0.8333, 0.6667, 0.222], ["Si", 0.8333, 0.1667, 0.222], ["C", 0.1667, 0.6667, 0.2359], ["C", 0.3333, 0.0, 0.2359], ["C", 0.1667, 0.1667, 0.2359], ["C", 0.3333, 0.5, 0.2359], ["C", 0.5, 0.8333, 0.2359], ["C", 0.5, 0.3333, 0.2359], ["C", 0.6667, 0.6667, 0.2359], ["C", 0.8333, 0.0, 0.2359], ["C", 0.6667, 0.1667, 0.2359], ["C", 0.8333, 0.5, 0.2359], ["C", 0.0, 0.8333, 0.2359], ["C", 0.0, 0.3333, 0.2359], ["H", 0.1667, 0.6667, 0.2595], ["H", 0.3333, 0.0, 0.2595], ["H", 0.1667, 0.1667, 0.2595], ["H", 0.3333, 0.5, 0.2595], ["H", 0.5, 0.8333, 0.2595], ["H", 0.5, 0.3333, 0.2595], ["H", 0.6667, 0.6667, 0.2595], ["H", 0.8333, 0.0, 0.2595], ["H", 0.6667, 0.1667, 0.2595], ["H", 0.8333, 0.5, 0.2595], ["H", 0.0, 0.8333, 0.2595], ["H", 0.0, 0.3333, 0.2595], ["O", 0.3493, 0.4954, 0.9196], ["O", 0.6984, 0.3182, 0.7898], ["Ti", 0.8697, 0.0332, 0.6655], ["O", 0.3249, 0.0041, 0.9191], ["Ti", 0.0158, 0.3582, 0.706], ["O", 0.8442, 0.8091, 0.8585], ["O", 0.6566, 0.3256, 0.9637], ["O", 0.7084, 1.0, 0.6982], ["O", 0.3773, 0.6037, 0.7411], ["O", 0.2087, 0.6116, 0.8482], ["O", 0.2053, 0.6682, 0.9118], ["Ti", 0.278, 0.9054, 0.7172], ["O", 0.6859, 0.5294, 0.6911], ["O", 0.3361, 0.1588, 0.964], ["Ti", 0.8342, 0.0046, 0.9428], ["O", 0.8313, 0.2759, 0.726], ["O", 0.8133, 0.6615, 0.6392], ["O", 0.4612, 0.925, 0.8173], ["O", 0.4982, 0.5201, 0.6408], ["Ti", 0.1113, 0.467, 0.7821], ["O", 0.002, 0.0084, 0.9628], ["O", 0.2293, 0.1859, 0.7539], ["Nb", 0.6862, 0.5956, 0.7585], ["O", 0.7988, 0.517, 0.7413], ["O", 0.1082, 0.3983, 0.7426], ["O", 0.3422, 0.168, 0.6397], ["Nb", 0.654, 0.0988, 0.7212], ["O", 0.0642, 0.8767, 0.9103], ["O", 0.9561, 0.298, 0.8026], ["Nb", 0.2663, 0.7743, 0.8207], ["O", 0.9444, 0.4829, 0.6902], ["Nb", 0.8319, 0.399, 0.8234], ["Ti", 0.7923, 0.9521, 0.8765], ["Nb", 0.568, 0.3704, 0.8747], ["O", 0.0236, 0.6768, 0.8775], ["O", 0.5324, 0.31, 0.9164], ["Ti", 0.5116, 0.7461, 0.7228], ["O", 0.4904, 0.4376, 0.7586], ["Ti", 0.1899, 0.5124, 0.9427], ["O", 0.4522, 0.8993, 0.7231], ["Ti", 0.1775, 0.0204, 0.9412], ["O", 0.6444, 0.0578, 0.7632], ["Ti", 0.4771, 0.1534, 0.6611], ["O", 0.1681, 0.3148, 0.8533], ["O", 0.6807, 0.1607, 0.8333], ["Nb", 0.2998, 0.3746, 0.7456], ["O", 0.4852, 0.1875, 0.8602], ["O", 0.8292, 0.8479, 0.6859], ["O", 0.6062, 0.228, 0.6995], ["O", 0.9929, 0.4996, 0.6377], ["Ti", 0.0791, 0.5283, 0.8773], ["Nb", 0.6942, 0.6855, 0.6678], ["O", 0.4893, 0.013, 0.6411], ["O", 0.9878, 0.5434, 0.8044], ["Ti", 0.6529, 0.4813, 0.9437], ["O", 0.9878, 0.1948, 0.6898], ["O", 0.2231, 0.3925, 0.7903], ["O", 0.8445, 0.0835, 0.9065], ["O", 0.509, 0.0182, 0.9643], ["O", 0.6856, 0.8547, 0.9636], ["O", 0.8233, 0.1403, 0.6403], ["Ti", 0.3303, 0.4743, 0.6681], ["O", 0.0302, 0.505, 0.9629], ["O", 0.7213, 0.4615, 0.8456], ["O", 0.8053, 0.8404, 0.9125], ["O", 0.409, 0.1199, 0.7874], ["O", 0.9215, 0.3867, 0.8591], ["Ti", 0.2132, 0.0297, 0.7814], ["O", 0.3043, 0.6473, 0.6409], ["O", 0.1711, 0.355, 0.9643], ["O", 0.6685, 0.75, 0.7409], ["O", 0.1026, 0.0863, 0.8042], ["Nb", 0.1324, 0.6372, 0.6633], ["O", 0.2509, 0.6655, 0.7876], ["O", 0.588, 0.0952, 0.9027], ["O", 0.3171, 0.3742, 0.7028], ["Nb", 0.0502, 0.2072, 0.8232], ["O", 0.6863, 0.8372, 0.6402], ["Nb", 0.247, 0.3462, 0.8952], ["O", 0.1608, 0.7991, 0.6395], ["O", 0.7458, 0.6465, 0.7937], ["O", 0.4291, 0.418, 0.8702], ["O", 0.1596, 0.8671, 0.9647], ["O", 0.8097, 0.6306, 0.963], ["Ti", 0.2076, 0.8248, 0.8982], ["O", 0.7247, 0.549, 0.903], ["O", 0.3314, 0.889, 0.8661], ["O", 0.1898, 0.1731, 0.9139], ["Ti", 0.7667, 0.428, 0.7062], ["O", 0.1765, 0.8747, 0.8102], ["O", 0.3407, 0.0499, 0.6927], ["Ti", 0.5345, 0.0291, 0.8644], ["O", 0.095, 0.3979, 0.9037], ["O", 0.8982, 0.075, 0.8455], ["Nb", 0.5798, 0.1177, 0.796], ["O", 0.6375, 0.3096, 0.6412], ["O", 0.1825, 0.9162, 0.7498], ["Nb", 0.879, 0.738, 0.8912], ["O", 0.839, 0.1519, 0.9645], ["O", 0.9921, 0.0148, 0.6402], ["O", 0.2012, 0.3495, 0.6406], ["O", 0.1882, 0.5107, 0.686], ["O", 0.1525, 0.7443, 0.6979], ["O", 0.6133, 0.9091, 0.8676], ["Ti", 0.5092, 0.1323, 0.9344], ["O", 0.5175, 0.4936, 0.9644], ["O", 0.5057, 0.6597, 0.6866], ["O", 0.3297, 0.66, 0.9645]]}, "definitions": "The barrier for holes is the channel's valence edge less the insulator's, and that for electrons is the insulator's conduction edge less the channel's. By our own rule, the glass's valence edge passes over one filled level for every 20 anions, which in oxides usually puts it 0.2 to 0.7 eV under the highest, and with nitrogen can put it further. Its conduction edge passes over up to as many empty levels that are spread over fewer than ten atoms.", "run_times": ["r²SCAN and HSE06 on the channel's crystal (8 atoms): 8 s on 16 vCPUs (Intel Xeon).", "melt, quench and vibrations of the glass with PET-MAD, 6 runs (96 atoms): 1,550 to 1,651 s each on 4 vCPUs (AMD EPYC).", "r²SCAN relaxation of the glass in the DFT code, 6 runs (96 atoms): 234 to 542 s each on 16 vCPUs (AMD EPYC).", "levels of the glass in the DFT code, once with HSE06 and twice with dielectric-dependent PBE0, 6 runs (96 atoms): 279 to 1,022 s each on 16 vCPUs (AMD EPYC, Intel Xeon).", "melt and quench of the insulator on the channel with PET-MAD, 10 runs (276 atoms): 1,375 to 1,771 s each on 16 vCPUs (AMD EPYC).", "r²SCAN relaxation of the stack in the DFT code, 10 runs (372 atoms): 291 to 764 s each on 16 vCPUs (Intel Xeon)."]}